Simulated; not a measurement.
{"formula": "Ba3Pd", "space_group": "Cmcm", "property": "electric field gradients and quadrupole couplings", "method": {"name": "r²SCAN+rVV10", "program": "our DFT code", "known_error": "In our tests on 74 crystals, 83 quadrupole couplings of various elements lay typically 10% from the measured ones, and within 25% four times in five, though small ones can be far off."}, "notes": ["The gradients are for atoms at rest. Vzz is the tensor's principal value of largest size. A coupling is the size of eQVzz/h, for the isotope's tabulated quadrupole moment Q (Stone, IAEA, INDC(NDS)-0833, 2021). A site's number counts its element's sites in the structure's order.", "The gradient at Pd is what is left of large parts that cancel. In our repeats of gradients over 0.3 × 10²¹ V/m² that passed our other checks, our DFT code's and VASP's sizes differed by over a quarter at 3 of 36 sites of Pd and 12 of 55 of Pt."], "caution": "Some of these results are doubtful; see the notes after them.", "values": {"sites": {"Ba1": {"Vzz_1e21_V_per_m2": 5.06, "asymmetry": 0.19, "Vzz_axis": "along c", "isotope": "137Ba", "quadrupole_coupling_size_MHz": 28.9, "highest_NQR_line_MHz": 14.5}, "Ba2": {"Vzz_1e21_V_per_m2": 4.81, "asymmetry": 0.11, "Vzz_axis": "at 83° to its shortest bond (to Pd)", "isotope": "137Ba", "quadrupole_coupling_size_MHz": 27.5, "highest_NQR_line_MHz": 13.8}, "Pd": {"Vzz_1e21_V_per_m2": -9.14, "asymmetry": 0.54, "isotope": "105Pd", "quadrupole_coupling_size_MHz": 146, "highest_NQR_line_MHz": 41.6}}}, "structure": {"cell": {"a": 4.391, "b": 14.734, "c": 11.084}, "sites": [["Ba", "4c", 0, 0.0943, 0.25], ["Ba", "8f", 0, 0.3535, 0.0753], ["Pd", "4c", 0, 0.7443, 0.25]], "relaxed_in": "r²SCAN+rVV10", "starting_structure": "a calculated one from the Alexandria database"}, "ground_state": {"method": "r²SCAN+rVV10", "program": "our DFT code", "energy_above_hull_meV_per_atom": 29, "magnetic_order": "none"}, "notes_on_the_results": {"notes": ["At Pd, a coarser mesh of k-points may change the gradient by up to a quarter, or by 0.04 × 10²¹ V/m² where it is small."]}, "run_times": {"this_property": ["Our DFT code, r²SCAN+rVV10 single point with electric field gradients, 2 runs (8 atoms): 20 s (576 k-points) and 24 s (1,176 k-points) on 16 vCPUs."]}}